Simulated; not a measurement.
{"material": "amorphous SiO₂/largely crystalline HfO₂ with an oxide layer of Ce, at 3.6×10¹⁴ cations/cm²", "family": "thinner and thicker dipole layers between amorphous silica and largely crystalline hafnia", "design": {"dopant": "Ce", "codopant": null, "share": 50, "cations": 4}, "added_cations_1e14_per_cm2": {"Ce": 3.63}, "method": "Learned potentials made this structure. NEP89 quenched the two films, and PET-MAD relaxed them, and then, with every mass set to 25 u, melted the middle of the stack at 5000 K, held it at 3200 K for 4.5 ps, cooled it to 1400 K in 9 ps and then to 100 K, and relaxed it. r²SCAN at 500 eV (PAW, Γ point, dipole correction) then relaxed it for up to 12 steps, towards 0.12 eV/Å. Atoms tagged 0 stayed where the potentials put them, and those tagged 2 moved as one body. The undoped stacks' and crystalline oxides' values were calculated beforehand in the DFT code, with the same PAW files. A threshold shift is the vacuum step of a blank, which is the same stack with a layer of HfO₂, less this stack's. The blank's layer has as many cations as this one. What HSE06 adds to the blank is taken from a blank with eight. No cell was tested for whether bonds still join the silica to the hafnia.", "check_against_measurements": "At this dose the method failed its check. With La, Al and Y, mean shifts from the blank were 0.165 V off, where predicting no shift gives 0.166, though the three came out in the measured order. From the stack with no layer, which wasn't the check's zero, they were 0.05 V off. The measured values were interpolated or scaled from other doses, and the other elements and quantities are unchecked at this one. No measured shift was compared for Ce.", "limits": "There is no silicon channel, gate metal or fixed charge, and the layer was put at the interface by hand. The potentials have no explicit long-range electrostatics. PET-MAD's energies favour large dipoles more than r²SCAN's do, so it probably exaggerates differences between layers. The slab's free faces can set its gap. The melt's height is fixed by an assumed volume for each oxide, which the added thickness mostly repeats.", "note": "This is one small glass. Its step scatters from glass to glass by 0.6 to 1.2 V, depending on the layer, so only the mean of many is a prediction. A state's shares are as the DFT code divides it among the atoms, and another division would give other shares.", "zero_of_the_shifts": "The blank only adds HfO₂ to HfO₂, which should shift nothing, yet its vacuum step lies 0.21 ± 0.05 V from that of the stack with no layer, for an unknown cause. So the zero of these shifts is unsure by about that much, and those from the blank were mostly more negative than the measured ones.", "threshold_shift_of_all_cells_V": {"mean": -0.343, "standard_error": 0.061, "cells": 125, "mean_from_the_stack_with_no_layer": -0.133}, "r2SCAN": {"vacuum_step_hafnia_less_silica_eV": -0.861, "slab_gap_eV": 1.061, "highest_filled_state_shares": {"Si": 0.0, "O": 0.9, "Hf": 0.03, "Ce": 0.06}, "lowest_empty_state_shares": {"Si": 0.0, "O": 0.04, "Hf": 0.0, "Ce": 0.96}, "threshold_shift_V": -1.078, "largest_force_left_eV_per_angstrom": 0.488, "dopants": {"Ce": {"effective_coordination_number": 5.05, "oxygen_bond_angstrom": 2.254, "share_of_its_oxygens_on_Si": 0.3, "share_of_its_oxygens_on_Hf": 0.8}}, "Si_O_Si_bridges": 41, "oxygens_on_one_Si": 14, "O_O_bonds": 0}, "structure_from_the_learned_potentials": {"cell_angstrom": [10.5, 10.5, 28.0], "elements": "Si O O Si O O O O O O O O O O Si O O O O Si O Si O Si O O O Si O O Si O Si Si O O O O O Si O O Si Si Si Si Si O O O O O O Si Si O O O Si Si Si Si O O O O O O Si Si O O O O O Hf O O Hf Hf O O O Hf Hf O Hf O Hf O O Hf O O O O O O O O O O Hf Hf O Hf O Hf Hf Hf O O Hf O O O O O O O O Hf O O O O O O Hf O O Hf O Hf Hf O Hf O Hf Hf Hf O O O O Ce O Ce Ce O O O Ce O O O", "tags": "011000001100101101111111010100100110011011101011111001101100001100000110122221121212221222111222221221211121111121112211121121211222111122212122111111111111", "positions_angstrom": [[5.218, 5.362, 7.941], [1.624, 6.093, 11.364], [8.434, 3.548, 9.383], [4.324, 3.213, 6.052], [1.137, 1.319, 5.868], [6.629, 0.207, 6.07], [0.399, 10.289, 8.022], [4.559, 6.758, 7.382], [3.191, 3.848, 9.948], [1.515, 0.401, 12.316], [2.836, 3.386, 5.41], [2.194, 7.564, 6.598], [0.99, 8.406, 9.931], [7.838, 1.337, 8.188], [1.765, 3.269, 9.31], [0.682, 3.291, 12.983], [4.456, 1.588, 6.181], [8.975, 8.823, 9.636], [9.041, 6.069, 9.832], [7.65, 1.397, 15.843], [5.279, 5.372, 9.537], [4.346, 9.868, 9.412], [1.712, 8.314, 12.563], [5.267, 6.445, 13.88], [0.028, 6.51, 5.45], [6.759, 9.802, 12.331], [10.154, 7.907, 7.603], [0.952, 7.556, 11.356], [5.563, 3.87, 5.176], [4.366, 4.037, 7.475], [2.555, 1.271, 11.362], [4.326, 9.26, 6.229], [7.028, 4.199, 5.878], [9.489, 4.746, 9.046], [3.146, 9.789, 14.205], [3.38, 8.829, 8.594], [7.637, 2.713, 6.086], [5.291, 8.967, 10.346], [4.074, 3.018, 15.296], [1.472, 2.885, 6.146], [4.922, 4.124, 11.864], [9.873, 7.537, 11.759], [8.773, 7.476, 10.576], [0.607, 7.782, 6.28], [4.848, 3.972, 10.273], [0.201, 0.11, 6.401], [7.362, 0.823, 12.235], [3.536, 0.355, 10.428], [8.923, 9.353, 17.256], [5.855, 2.861, 9.599], [5.294, 7.475, 12.597], [1.792, 2.91, 7.738], [9.182, 0.542, 6.089], [6.13, 8.472, 11.637], [7.399, 2.278, 9.454], [9.522, 5.233, 7.499], [7.532, 1.275, 10.687], [1.546, 1.997, 10.291], [10.381, 8.952, 8.835], [7.81, 1.194, 6.586], [5.103, 0.162, 6.622], [3.623, 8.076, 7.168], [0.494, 4.268, 9.489], [6.378, 1.861, 13.0], [5.194, 0.178, 8.23], [0.514, 9.245, 5.565], [6.644, 5.122, 7.173], [0.252, 3.848, 5.673], [9.777, 5.136, 5.912], [1.744, 9.656, 13.404], [3.252, 2.244, 12.45], [8.309, 4.967, 5.19], [7.139, 10.41, 15.439], [5.444, 8.507, 20.999], [5.445, 5.788, 20.815], [1.947, 7.043, 22.397], [1.946, 5.789, 20.815], [6.324, 5.185, 14.048], [9.001, 5.953, 18.633], [5.442, 1.787, 22.388], [7.14, 10.096, 19.246], [3.692, 0.494, 22.753], [5.793, 8.672, 17.489], [7.193, 9.625, 21.285], [0.194, 4.38, 21.302], [1.941, 3.262, 21.006], [3.92, 3.596, 17.499], [7.19, 2.934, 22.822], [8.941, 1.787, 22.391], [8.943, 3.266, 21.01], [10.495, 1.688, 18.364], [5.442, 3.402, 13.789], [1.697, 9.908, 16.935], [7.193, 8.189, 22.819], [1.937, 0.539, 20.802], [8.948, 5.794, 20.821], [8.94, 0.54, 20.802], [1.946, 8.509, 20.998], [9.262, 4.345, 17.022], [0.191, 2.934, 22.824], [5.442, 0.536, 20.801], [4.37, 0.137, 16.572], [3.693, 4.377, 21.295], [0.141, 8.452, 16.338], [0.208, 4.674, 19.163], [7.202, 4.262, 16.962], [3.695, 8.191, 22.818], [1.776, 0.421, 18.671], [10.386, 1.577, 13.815], [0.439, 3.243, 17.182], [5.589, 7.506, 15.114], [3.555, 4.639, 19.189], [5.444, 7.041, 22.398], [1.976, 4.606, 17.13], [5.324, 4.966, 17.056], [5.148, 2.238, 18.208], [7.19, 0.493, 22.758], [3.697, 5.746, 22.77], [7.552, 7.255, 19.297], [9.121, 7.912, 15.21], [1.849, 7.611, 15.644], [3.694, 9.626, 21.281], [7.35, 4.563, 18.979], [1.065, 2.376, 15.448], [7.195, 5.746, 22.775], [3.392, 7.188, 18.112], [8.945, 8.512, 21.007], [9.139, 1.775, 15.339], [8.936, 0.294, 18.65], [5.444, 3.261, 21.003], [0.202, 5.747, 22.778], [1.94, 1.787, 22.39], [7.714, 1.515, 17.484], [5.397, 0.28, 18.433], [7.396, 8.46, 16.023], [0.189, 9.775, 19.22], [0.195, 9.628, 21.283], [0.189, 0.492, 22.758], [8.947, 7.044, 22.403], [1.902, 5.919, 18.646], [7.193, 4.38, 21.3], [7.588, 6.319, 16.98], [3.691, 2.935, 22.819], [0.198, 8.19, 22.817], [3.83, 5.623, 13.847], [3.635, 8.412, 16.257], [0.172, 7.04, 17.911], [5.741, 6.712, 18.67], [2.894, 1.158, 15.478], [0.578, 10.134, 14.452], [3.64, 10.058, 19.142], [8.874, 0.91, 12.786], [2.343, 4.472, 12.571], [7.29, 7.487, 11.113], [2.455, 2.06, 17.649], [6.771, 2.787, 15.492]]}, "structure_after_r2SCAN": {"cell_angstrom": [10.5, 10.5, 28.0], "elements": "Si O O Si O O O O O O O O O O Si O O O O Si O Si O Si O O O Si O O Si O Si Si O O O O O Si O O Si Si Si Si Si O O O O O O Si Si O O O Si Si Si Si O O O O O O Si Si O O O O O Hf O O Hf Hf O O O Hf Hf O Hf O Hf O O Hf O O O O O O O O O O Hf Hf O Hf O Hf Hf Hf O O Hf O O O O O O O O Hf O O O O O O Hf O O Hf O Hf Hf O Hf O Hf Hf Hf O O O O Ce O Ce Ce O O O Ce O O O", "tags": "011000001100101101111111010100100110011011101011111001101100001100000110122221121212221222111222221221211121111121112211121121211222111122212122111111111111", "positions_angstrom": [[5.218, 5.362, 7.941], [1.776, 6.088, 11.405], [8.425, 3.58, 9.361], [4.324, 3.213, 6.052], [1.137, 1.319, 5.868], [6.629, 0.207, 6.07], [0.399, 10.289, 8.022], [4.559, 6.758, 7.382], [3.175, 3.815, 9.918], [1.385, 0.42, 12.138], [2.836, 3.386, 5.41], [2.194, 7.564, 6.598], [1.012, 8.342, 9.884], [7.838, 1.337, 8.188], [1.722, 3.321, 9.288], [0.618, 3.45, 12.56], [4.456, 1.588, 6.181], [9.008, 8.846, 9.682], [8.94, 6.099, 9.814], [8.056, 1.695, 15.59], [5.269, 5.359, 9.536], [4.344, 9.886, 9.386], [1.75, 8.375, 12.475], [5.483, 6.686, 13.738], [0.028, 6.51, 5.45], [6.79, 9.974, 12.36], [10.154, 7.907, 7.603], [1.022, 7.517, 11.319], [5.563, 3.87, 5.176], [4.366, 4.037, 7.475], [2.468, 1.285, 11.227], [4.326, 9.26, 6.229], [7.028, 4.199, 5.878], [9.464, 4.788, 9.048], [3.266, 10.0, 13.884], [3.38, 8.829, 8.594], [7.637, 2.713, 6.086], [5.4, 9.093, 10.283], [4.338, 3.298, 15.006], [1.472, 2.885, 6.146], [4.825, 4.16, 11.836], [9.955, 7.441, 11.74], [8.795, 7.492, 10.613], [0.607, 7.782, 6.28], [4.814, 3.956, 10.245], [0.201, 0.11, 6.401], [7.342, 1.009, 12.236], [3.496, 0.359, 10.382], [9.195, 9.651, 17.035], [5.859, 2.844, 9.629], [5.206, 7.752, 12.527], [1.792, 2.91, 7.738], [9.182, 0.542, 6.089], [6.176, 8.663, 11.62], [7.42, 2.297, 9.443], [9.522, 5.233, 7.499], [7.659, 1.324, 10.682], [1.466, 1.993, 10.171], [10.381, 8.952, 8.835], [7.81, 1.194, 6.586], [5.103, 0.162, 6.622], [3.623, 8.076, 7.168], [0.486, 4.351, 9.476], [6.271, 2.062, 12.812], [5.194, 0.178, 8.23], [0.514, 9.245, 5.565], [6.644, 5.122, 7.173], [0.252, 3.848, 5.673], [9.777, 5.136, 5.912], [1.795, 9.736, 13.268], [3.094, 2.237, 12.382], [8.309, 4.967, 5.19], [7.48, 10.73, 15.305], [5.711, 8.884, 20.68], [5.712, 6.165, 20.495], [2.214, 7.419, 22.077], [2.214, 6.166, 20.495], [6.662, 5.569, 13.588], [9.23, 6.292, 18.32], [5.709, 2.164, 22.069], [7.408, 10.502, 18.899], [3.959, 0.871, 22.433], [5.997, 9.028, 17.25], [7.46, 10.002, 20.966], [0.462, 4.757, 20.983], [2.208, 3.639, 20.687], [4.132, 3.927, 17.126], [7.458, 3.311, 22.503], [9.208, 2.164, 22.071], [9.211, 3.642, 20.69], [10.806, 2.019, 17.989], [5.777, 3.79, 13.668], [2.006, 10.185, 16.65], [7.46, 8.566, 22.499], [2.204, 0.915, 20.482], [9.215, 6.17, 20.502], [9.208, 0.917, 20.482], [2.213, 8.886, 20.679], [9.413, 4.58, 16.769], [0.459, 3.31, 22.504], [5.709, 0.913, 20.481], [4.657, 0.447, 16.195], [3.961, 4.754, 20.976], [0.382, 8.779, 16.081], [0.436, 5.024, 18.863], [7.407, 4.146, 16.982], [3.963, 8.567, 22.498], [2.064, 0.773, 18.334], [10.57, 1.762, 13.532], [0.607, 3.463, 16.66], [5.862, 7.738, 14.966], [3.8, 4.946, 18.824], [5.712, 7.418, 22.078], [2.139, 4.867, 16.757], [5.681, 5.152, 16.691], [5.554, 2.641, 17.728], [7.458, 0.869, 22.438], [3.964, 6.122, 22.45], [7.762, 7.586, 19.056], [9.369, 8.178, 14.981], [2.061, 7.915, 15.335], [3.962, 10.002, 20.962], [7.589, 4.869, 18.829], [1.439, 2.774, 14.873], [7.462, 6.123, 22.456], [3.617, 7.459, 17.776], [9.212, 8.888, 20.688], [9.643, 2.064, 15.317], [9.241, 0.642, 18.37], [5.712, 3.638, 20.684], [0.469, 6.123, 22.459], [2.208, 2.164, 22.07], [8.054, 2.025, 17.231], [5.672, 0.612, 18.075], [7.672, 8.655, 15.844], [0.474, 10.148, 18.903], [0.463, 10.004, 20.964], [0.456, 0.869, 22.439], [9.214, 7.421, 22.084], [2.092, 6.174, 18.316], [7.461, 4.756, 20.981], [7.827, 6.675, 16.8], [3.959, 3.312, 22.499], [0.466, 8.567, 22.498], [4.149, 5.735, 13.885], [3.866, 8.702, 15.999], [0.418, 7.344, 17.633], [5.997, 6.989, 18.337], [3.232, 1.422, 15.044], [0.691, 10.285, 14.342], [3.925, 10.44, 18.802], [8.796, 1.22, 12.934], [2.433, 4.485, 12.678], [7.352, 7.628, 11.248], [2.735, 2.344, 17.194], [7.208, 3.046, 15.118]]}, "run_times": ["melt and quench of 2 cells with the learned potential PET-MAD, 64 runs (156 atoms): 2,606 to 5,207 s each on 4 vCPUs (AMD EPYC, Intel Xeon).", "r²SCAN relaxation, 128 runs (156 atoms): 310 to 4,120 s each on 16 vCPUs (AMD EPYC, Intel Xeon).", "HSE06 single point, 4 runs (156 atoms): 414 to 1,351 s each on 16 vCPUs (AMD EPYC)."]}